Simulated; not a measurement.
{"formula": "CoNi2Zn3", "space_group": "Cmmm", "property": "Bader charges", "method": {"name": "r²SCAN, with Bader's analysis of the density", "program": "our DFT code", "known_error": "In our tests on over 100 crystals, our DFT code's and VASP's mean charges of an element differed by 0.01 e in the median, and by about 0.3 e at most, in perchlorates, where our DFT code's match a calculation with all the electrons."}, "notes": ["A Bader charge is not an oxidation state: in a salt it's usually smaller, and in an alloy it also counts how the atoms share the space.", "Our own script averages the atoms' charges, and gives any maximum of the density on a bond between two like atoms of a non-metal or metalloid to those atoms.", "Electrons between the atoms, as in an electride, count as an atom's unless the density has a maximum there.", "The remaining notes are on the crystal's structure and ground state.", "r²SCAN puts the magnetic metals Cr, Fe and Co too low in energy beside many of their compounds, so one that has been made can seem unstable, most of all where that element is among its competing phases.", "r²SCAN can give a metal moments that are too large, or that the real one lacks, and can choose the wrong order."], "caution": "The crystal's structure or ground state is in some doubt; see the notes after the results.", "values": {"mean_charges_e": {"Co": -0.03, "Ni": -0.25, "Zn": 0.18}, "mean_basin_volumes_Å3": {"Co": 12.1, "Ni": 12.1, "Zn": 11.4}}, "structure": {"cell": {"a": 3.794, "b": 11.409, "c": 6.521}, "sites": [["Co", "4i", 0, 0.3324, 0], ["Ni", "2a", 0, 0, 0], ["Ni", "2d", 0, 0, 0.5], ["Ni", "4j", 0, 0.3337, 0.5], ["Zn", "4l", 0, 0.5, 0.2527], ["Zn", "8n", 0, 0.1654, 0.256]], "relaxed_in": "r²SCAN", "starting_structure": "a calculated one from the Alexandria database"}, "ground_state": {"method": "r²SCAN", "program": "our DFT code", "energy_above_hull_meV_per_atom": 40, "magnetic_order": "ferromagnetic"}, "notes_on_the_results": {"notes": ["The remaining notes are on the crystal's structure and ground state.", "The crystal's relaxation moved far from the starting structure."]}, "run_times": {"this_property": ["Our DFT code, r²SCAN single point with Bader charges (12 atoms, 648 k-points, spin-polarised): 78 s on 16 vCPUs (AMD EPYC)."]}}